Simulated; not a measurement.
{"film": "amorphous In–Ga oxide (In:Ga = 2:1)", "defect": "an oxygen vacancy", "method": "Plane-wave PAW DFT in VASP 6.6.1, with the potentials In_d, Ga_d_GW, Zn, O and H, at 450 eV, in a periodic amorphous cell of about 72 metal atoms, made self-consistent at the one k-point (¼, ¼, ¼). Each run begins with a rough one in PBEsol, which in a charged cell gives a BRMIX warning, as it starts from neutral atoms. Every run is a single point at a structure that r²SCAN relaxed in our DFT code, in a cell that a learned potential had quenched. A defect's structure is a minimum from a search about one site. It needn't be the lowest there, nor its charge the stable one. The cell has one defect for about 100 O, and a uniform background cancels any charge. Its O are matched to the perfect film's by the least movement, which also names any vacant site, and a distance from the defect is from the nearest of that site and its H. r²SCAN and LAK are meta-GGAs, and HSE06 is a screened hybrid. A shift is a core electron's binding energy, as XPS sees it, less its element's mean in the perfect cell. An initial-state shift has no hole, and is that of the depth of r²SCAN's 1s level, for the metals too. A shift with the hole comes from the cost in total energy of taking an electron from one atom's O 1s, In 3d, Ga 2p or Zn 2p shell and out of the cell, while the valence electrons relax, without spin, and the atoms and the other core electrons are held. That cost less the 1s level's depth is set against its mean over eight O, or two atoms of that metal, drawn at random from the perfect cell, and the difference is added to the initial-state shift. A defect's cell is aligned with the perfect one on the levels of the half of the atoms that lie furthest from the defect. The atoms described are any hydroxyl's O, the nearest metal to any H on metal and, where electrons are trapped, the nearby metal or pair of metals whose spheres gain most s electrons in r²SCAN. Beside an H, those must also match the metals that hold the electrons in our DFT code. If that leaves no O or no metal, the most changed one is added, which is that within 4 Å whose 1s level the defect moves most, up or down. In, Ga and Zn count as bonded to O within 2.65, 2.35 and 2.5 Å, and to H within 2.45, 2.2 and 2.25, and H to O within 1.3.", "film's_making": "The film is modelled by 8 cubic, periodic and stoichiometric cells of 180 atoms, with no surface and no hydrogen of their own. A learned potential cooled each from a melt, at 10 K/ps from 1,900 to 700 K, at no pressure. r²SCAN relaxed the cells to zero pressure, though a cube keeps a shear stress of about 1 GPa, and aged them: it put a vacancy (neutral, and +2) or a proton at each O, or a hydride beside each metal atom, relaxed, undid that and relaxed again, and kept any form that was over 0.04 eV lower with no O–O or metal–metal bond. A wider search can still find lower ones. A sputtered or ALD film isn't made so, and its structure may differ.", "known_errors": "An initial-state shift can have the wrong sign beside a defect: in our first 450 or so defects, r²SCAN's hole added 0.4 to 1.0 eV at a hydroxyl, and took 0.3 to 1.0 eV from a metal with trapped electrons, 0.2 ± 0.1 from a hydride's metal and 0.1 ± 0.2 from an O beside a vacancy. Beside a charged defect that was alone, with no free carriers, the shifts would be roughly 0.2 eV higher for each positive charge and lower for each negative one, which can be 100% of them, and that isn't added. The few drawn atoms leave the zero of the shifts with a hole unsure by about 0.04 eV, or 8% of a shift of 0.5 eV. In five defects' cells, a cutoff of 600 eV or four k-points moved r²SCAN's shifts by at most 0.01 eV, or 2% of their mean size. Between gases, such shifts were within about 5% of those of PySCF with all electrons, though each metal had only two or three gases. No larger cell was tried, and no second code has repeated a film.", "lab_check": "Against hydroxyls' measured O 1s shifts in eight crystalline hydroxides and oxyhydroxides, r²SCAN's were 14% (0.16 eV) off on average, mostly too small, which passes our bar of 25%. LAK's and HSE06's were 12% off. In amorphous InGaZnO₄, ZnGa₂O₄ and ZnAl₂O₄, seven separations of O 1s from a metal's line, less the same in that metal's own oxide, were 92% (0.23 eV) off in r²SCAN, which misses that bar, though the sources themselves scatter by 0.1 to 0.3 eV. The shifts of metal–metal bonds in GaSe and InSe had the right sign and were 33% too small, but are too few for a test. No shift at a vacancy or a hydride was checked.", "series": "XPS shifts: oxygen vacancies in amorphous In–Ga oxide (In:Ga = 2:1)", "cell": {"name": "cell 8, site 176", "atoms_with_no_defect": "In48 Ga24 O108", "side_Å": 13.11, "film's_density_g/cm³": 6.44}, "charge": "+2", "metals_about_the_vacant_site_in_the_perfect_film": "In2Ga", "atoms_within_4_Å_of_the_defect_or_described_below,_by_their_numbers_in_this_cell,_xyz_in_Å": "the vacant site: 0.00 0.00 0.00; O 119: -1.77 0.17 0.73; Ga 50: -1.30 -1.51 0.02; O 134: -0.14 -1.59 -1.41; In 15: 1.31 0.35 1.88; In 19: 0.56 0.04 -2.49; O 158: 2.46 1.27 0.28; Ga 68: -1.46 1.86 1.69; O 125: -0.49 -2.80 1.05; O 153: -1.03 1.51 -2.45; O 89: -0.40 0.67 3.01; O 73: 2.01 -1.54 2.22; O 100: 1.50 2.07 -2.34; O 87: -2.14 2.85 0.21; O 155: -3.03 -1.83 -0.54; O 132: 0.11 2.92 2.09; Ga 53: 2.17 2.88 -0.79; O 159: 2.58 -0.34 -2.65; In 7: -3.73 0.10 -0.14; In 23: 1.63 -3.27 0.86; O 108: 2.73 -2.48 -0.73; In 26: 3.72 -0.56 -0.89", "about_this_form": ["The perfect film here is a lower form of the cell, to which the search for this defect led, though the drawn atoms are the first form's."], "atoms": [{"line": "O 1s of atom 134", "is": "the most changed O within 4 Å", "neighbours_(and_how_many_O_each_metal_has)": "Ga at 1.84 Å (4 O), In at 2.08 Å (5 O), In at 2.19 Å (5 O)", "from_the_defect_Å": 2.13, "in_the_perfect_film": "Ga at 1.84 Å (4 O), In at 2.06 Å (5 O), In at 2.10 Å (6 O)", "moved_from_there_Å": 0.55, "initial-state_shift_in_r²SCAN_eV": 0.33, "of_which_the_change_from_the_perfect_film_eV": 0.83, "shift_with_the_hole_eV": {"r²SCAN": 0.34, "LAK": 0.37, "HSE06": 0.36}}, {"line": "In 3d of atom 15", "is": "the most changed metal within 4 Å", "neighbours": "O at 2.06, 2.06, 2.07 and 2.17 Å; nearest metal Ga at 3.15 Å", "from_the_defect_Å": 2.32, "in_the_perfect_film": "O at 2.08, 2.10, 2.12, 2.15 and 2.29 Å; nearest metal Ga at 3.17 Å", "moved_from_there_Å": 0.25, "initial-state_shift_in_r²SCAN_eV": 0.75, "of_which_the_change_from_the_perfect_film_eV": 0.66, "shift_with_the_hole_eV": {"r²SCAN": 0.68, "LAK": 0.68, "HSE06": 0.72}}], "other_atoms_within_4_Å": {"columns": "the atom (and its neighbours), its distance from the defect in Å, its initial-state shift in r²SCAN, and the change in that from the perfect film, in eV", "rows": ["O 119 (InGa2) 1.92 0.43 0.79", "Ga 50 (4 O) 1.99 0.15 0.45", "In 19 (5 O, was 6 O) 2.55 0.14 0.32", "O 158 (In3Ga) 2.78 0.83 0.36", "Ga 68 (5 O) 2.90 0.22 0.08", "O 125 (InGa2) 3.03 0.54 0.13", "O 153 (In4) 3.05 -0.04 0.10", "O 89 (In3Ga) 3.11 0.15 0.22", "O 73 (In4) 3.37 0.47 0.26", "O 100 (In3Ga) 3.47 -0.16 0.05", "O 87 (In2Ga, was In3Ga) 3.57 -0.36 -0.30", "O 155 (In2Ga) 3.58 0.13 0.11", "O 132 (InGa2) 3.59 0.12 0.38", "Ga 53 (5 O) 3.69 0.31 0.09", "O 159 (In4) 3.71 -0.34 0.21", "In 7 (5 O, was 6 O) 3.73 0.40 0.34", "In 23 (6 O) 3.75 0.24 0.04", "O 108 (In3) 3.76 -0.89 -0.05", "In 26 (6 O) 3.87 -0.18 0.06"]}, "initial-state_shifts_in_r²SCAN_of_the_cell's_107_O": {"mean_change_from_the_perfect_film_of_the_13_within_4_Å_eV": 0.24, "greatest_eV": {"here": 0.83, "at_the_same_sites_in_the_perfect_film": 0.7}, "number_over_+0.8_eV": {"here": 1, "at_the_same_sites_in_the_perfect_film": 0}}, "rough_addition_to_the_shifts_beside_the_defect_if_it_were_alone,_with_no_background_or_free_carriers,_as_a_point_charge_in_the_film's_calculated_static_permittivity_eV": 0.34, "mean_seconds_for_one_hole_on_16_vCPUs,_with_the_last_two_starting_from_r²SCAN's_orbitals": {"the start in PBEsol": 261, "r²SCAN": 386, "LAK": 585, "HSE06": 2245}, "run_times": ["r²SCAN ground state, with core levels and field gradients, in VASP, 2 runs (179 to 180 atoms): 828 to 912 s each on 16 vCPUs (AMD EPYC, Intel Xeon).", "single points with a core hole in r²SCAN, then LAK, then HSE06, in VASP, 2 runs (179 atoms): 3,475 to 3,484 s each on 16 vCPUs (Intel Xeon).", "LAK ground state, with core levels and field gradients, in VASP (179 atoms): 859 s on 16 vCPUs (AMD EPYC).", "HSE06 ground state, with core levels and field gradients, in VASP (179 atoms): 3,623 s on 16 vCPUs (AMD EPYC)."]}